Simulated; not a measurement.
{"series": "Core levels after adsorption of oxidants on dried amorphous SiO₂, with strained, exposed Si and 1.4 free OH per nm²", "what_changes": "the oxidant", "about": "These values are gathered from the members' own records, and the series may have further members that aren't given here. A pair of members is compared in the methods that have both. The methods disagree on it if two put it in opposite orders, each by more than any stated margin, and it's otherwise too close to tell if one is within that margin. Signs are counted likewise. A percentage is null where the mean size is within the margin. Agreement between methods doesn't show that they're right.", "quantities": [{"quantity": "O 1s binding energy from the clean face's vacuum level, in eV", "methods_and_checks": ["Plane-wave PAW DFT in VASP 6.6.1, as the difference of total energies with and without a core hole, corrected on a surface for the hole's periodic images. Each functional takes the same structure, which r²SCAN+rVV10 in our DFT code relaxed, mostly from a learned potential's proposal. Each element's binding energies are tied to one measured line, so the functionals' agreement on their size shows little, and it's their changes between members that test them. The runs have a frozen core, and on our test molecules r²SCAN's 2p shifts of Al, Si, P and S were on average 6 to 7% larger than all-electron PySCF's, by up to 0.6 eV, and some metals' were off by as large a share or more. A small shift whose initial- and final-state parts nearly cancel can be off by a larger one. A member with unlike atoms of an element gives the sort that its note names. Unless the quantity names an element, that atom can be of another element from one member to the next, as the one that binds comes first. Outside metals each face has its own zero, its vacuum level, so a change of binding energy between faces includes that of their potentials, and spectra wouldn't show it as it stands. Members can differ in their site and coverage, and their own records have the known errors."], "members": [{"member": "H2O", "note": "1s of O in H2O, bonded to 2 H, and to Si of the surface; its sort is unchecked against measurements", "r²SCAN": 541.67, "HSE06": 541.68, "PBEsol": 541.53}, {"member": "H2O2", "note": "1s of O in H2O2, bonded to H and O, and to Si of the surface; its own record has a doubt; its sort is unchecked against measurements. Its energy was slow to settle, probably as electrons drifted into a level that the hole pulls down, so every functional's value may include some or all of that transfer.", "HSE06": 541.73, "PBEsol": 541.62}, {"member": "O3", "note": "1s of O in O3, bonded to O, and to Si of the surface; its own record has a doubt; its sort is unchecked against measurements. Its energy was slow to settle, probably as electrons drifted into a level that the hole pulls down, so every functional's value may include some or all of that transfer. Its values, but for PBEsol's, are from a second start, which stops sooner, with less transfer of electrons, and where a transfer is real the first may be the better.", "HSE06": 538.29, "PBEsol": 538.45}]}, {"quantity": "shift of the named atom's line from the free molecule's, in eV", "methods_and_checks": ["Plane-wave PAW DFT in VASP 6.6.1, as the difference of total energies with and without a core hole, corrected on a surface for the hole's periodic images. Each functional takes the same structure, which r²SCAN+rVV10 in our DFT code relaxed, mostly from a learned potential's proposal. Each element's binding energies are tied to one measured line, so the functionals' agreement on their size shows little, and it's their changes between members that test them. The runs have a frozen core, and on our test molecules r²SCAN's 2p shifts of Al, Si, P and S were on average 6 to 7% larger than all-electron PySCF's, by up to 0.6 eV, and some metals' were off by as large a share or more. A small shift whose initial- and final-state parts nearly cancel can be off by a larger one. A member with unlike atoms of an element gives the sort that its note names. Unless the quantity names an element, that atom can be of another element from one member to the next, as the one that binds comes first. Outside metals each face has its own zero, its vacuum level, so a change of binding energy between faces includes that of their potentials, and spectra wouldn't show it as it stands. Members can differ in their site and coverage, and their own records have the known errors."], "members": [{"member": "H2O", "note": "1s of O in H2O, bonded to 2 H, and to Si of the surface; counted from free H2O's O bonded to 2 H; its sort is unchecked against measurements", "r²SCAN": 1.77, "HSE06": 1.78, "PBEsol": 1.63}, {"member": "H2O2", "note": "1s of O in H2O2, bonded to H and O, and to Si of the surface; counted from free H2O2's O bonded to H and O; its own record has a doubt; its sort is unchecked against measurements. Its energy was slow to settle, probably as electrons drifted into a level that the hole pulls down, so every functional's value may include some or all of that transfer.", "HSE06": 0.84, "PBEsol": 0.65}, {"member": "O3", "note": "1s of O in O3, bonded to O, and to Si of the surface; counted from free O3's O bonded to O; its own record has a doubt; its sort is unchecked against measurements. Its energy was slow to settle, probably as electrons drifted into a level that the hole pulls down, so every functional's value may include some or all of that transfer. Its values, but for PBEsol's, are from a second start, which stops sooner, with less transfer of electrons, and where a transfer is real the first may be the better.", "r²SCAN": -3.48, "HSE06": -3.46, "PBEsol": -3.32}]}, {"quantity": "shift from the substrate's own line, of a surface atom that the species has changed, in eV", "methods_and_checks": ["Plane-wave PAW DFT in VASP 6.6.1, as the difference of total energies with and without a core hole, corrected on a surface for the hole's periodic images. Each functional takes the same structure, which r²SCAN+rVV10 in our DFT code relaxed, mostly from a learned potential's proposal. Each element's binding energies are tied to one measured line, so the functionals' agreement on their size shows little, and it's their changes between members that test them. The runs have a frozen core, and on our test molecules r²SCAN's 2p shifts of Al, Si, P and S were on average 6 to 7% larger than all-electron PySCF's, by up to 0.6 eV, and some metals' were off by as large a share or more. A small shift whose initial- and final-state parts nearly cancel can be off by a larger one. A member with unlike atoms of an element gives the sort that its note names. Unless the quantity names an element, that atom can be of another element from one member to the next, as the one that binds comes first. Outside metals each face has its own zero, its vacuum level, so a change of binding energy between faces includes that of their potentials, and spectra wouldn't show it as it stands. Members can differ in their site and coverage, and their own records have the known errors."], "members": [{"member": "H2O", "note": "2p3/2 of surface Si bonded to 4 O, and to O of the species; its sort is unchecked against measurements", "r²SCAN": 0.66, "HSE06": 0.69, "PBEsol": 0.65}, {"member": "H2O2", "note": "2p3/2 of surface Si bonded to 4 O, and to O of the species; its sort is unchecked against measurements", "r²SCAN": 0.67, "HSE06": 0.71, "PBEsol": 0.66}, {"member": "O3", "note": "2p3/2 of surface Si bonded to 4 O, and to O of the species; its own record has a doubt; its sort is unchecked against measurements. Its energy was slow to settle, probably as electrons drifted into a level that the hole pulls down, so every functional's value may include some or all of that transfer. Its values, but for PBEsol's, are from a second start, which stops sooner, with less transfer of electrons, and where a transfer is real the first may be the better.", "HSE06": 0.61, "PBEsol": 0.55}]}]}